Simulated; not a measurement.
{"formula": "CdZn3S4", "space_group": "P-43m", "property": "point defect", "of": {"defect": "F on S's site"}, "method": {"name": "r²SCAN supercell at one k-point, searched from several starting structures in PBEsol, corrected for its size, and set against HSE06's band edges", "program": "VASP 6.6.1, with our DFT code for the band edges and the permittivity, and pydefect 0.10.1 for the correction", "known_error": "Twenty donors' levels were 0.15 eV from measured ones on average, but the seven deeper than 0.1 eV were 0.4 off and the worst 1.4; formation energies were 0.5 eV off for Schottky and Frenkel pairs, nearly all in halides, and a like calculation of neutral oxygen vacancies was 0.8 eV off."}, "notes": ["Charges from +1 to −1 were calculated, in a supercell of 48 atoms whose images lie 9.5 Å apart. There, at one mean-value k-point, away from Γ, VASP relaxed twelve defect structures with PBEsol, and then, with r²SCAN, the best at each charge that the defect held. A relaxation stops, often at its first step in the second functional, once it is predicted to gain under 4 meV more in the first or 8 meV in the second, and that gain is counted. One that runs out of steps may have up to 50 meV left. The size correction (after Kumagai and Oba) uses a static permittivity of 8.8.", "The remaining notes are on the crystal's structure and ground state.", "The gap in r²SCAN is typically 20 to 30% too narrow, by our tests."], "caution": "Some of these results are doubtful; see the notes after them.", "structure": {"cell": {"a": 5.511}, "sites": [["Cd", "1a", 0, 0, 0], ["Zn", "3c", 0, 0.5, 0.5], ["S", "4e", 0.2625, 0.2625, 0.2625]], "relaxed_in": "r²SCAN", "starting_structure": "a calculated one from the Materials Project"}, "values": {"host_band_gap_eV": 2.94, "stable_charges": [1, -1], "further_charges_may_be_stable": true, "transition_levels": [{"charges": "+1/-1", "above_valence_band_eV": 2.3, "below_conduction_band_eV": 0.64}], "formation_energy_with_fermi_level_at_valence_band_top_eV": {"+1": -0.69, "-1": 3.92}, "formation_energy_with_fermi_level_in_mid_gap_eV": 0.78, "growth_for_these_energies": {"favours_the_defect": "most", "chemical_potentials_from_elements_at_0_K_eV": {"F": -3.74, "S": -1.62}, "in_equilibrium_with": ["the phases into which the crystal would decompose, in its place", "elemental Cd", "solid CdS from the Materials Project", "solid CdF₂ from the Materials Project"]}}, "ground_state": {"method": "r²SCAN", "program": "our DFT code", "energy_above_hull_meV_per_atom": 18, "magnetic_order": "none"}, "notes_on_the_results": {"notes": ["Aligned by the mean electrostatic potential, HSE06's valence-band top lies 0.44 eV below r²SCAN's, and its conduction-band bottom 0.20 eV above r²SCAN's, whose gap is 2.30 eV with the supercell's settings. Unless it is said below, a deep level stays put while those edges move, so its depth changes by that edge's shift.", "The level (+1/−1) takes more than one electron at once, but there the charge 0 lies 0.07 eV higher with its electron self-trapped (and its self-interaction taken out), so near that a negative U isn't shown.", "At a charge of +1, it has 2 Zn at 2.16 to 2.19 Å and 1 Cd at 2.41 Å, where S had 3 Zn at 2.35 Å and 1 Cd at 2.51 Å (of which 1 Zn is now 3.51 Å away), and lies 0.6 Å off the site. At a charge of −1, it has 2 Zn at 2.03 Å and 1 Cd at 2.60 Å, where S had 3 Zn at 2.35 Å and 1 Cd at 2.51 Å (of which 1 Zn is now 3.33 Å away), and lies 1.3 Å off the site, and one Cd atom has moved 0.9 Å towards the defect's site.", "These energies put the crystal 18 meV per atom above its competing phases of other formulas, which is within the functional's error, so it is taken as level with them, which narrows the chemical potentials' range or fixes them.", "The following capture's numbers are only for information, and aren't settled, since one of its two states is never stable. At a charge of 0 the defect can capture a hole from the valence-band top, which frees 2.37 eV. The atoms then move, by 10.5 amu^½ Å in mass-weighted distance, and give 1.31 eV to phonons, so the emission peaks at 1.06 eV. Of that relaxation, 0.15 eV is the correction for the cell's size, mostly for the ions' polarisation beyond it. The motion and its forces are only those within the cell. By the forces that set off that motion, the phonons' mean energy is 19 meV, and so the Huang–Rhys factor is 68. That makes the band 0.37 eV wide at half its height in the cold, and 0.63 eV at 300 K. The two states' parabolas cross 0.22 eV up, which is the classical barrier to capture without light. Any error in HSE06's gap passes into these energies. This capture is at the level (+1/0), 2.37 eV above the valence-band top and 0.57 eV below the conduction-band bottom. That isn't among the levels above, since the state at a charge of 0 misses being stable by 0.07 eV where it comes nearest. In that state the electron traps itself. 21% of its orbital is on one Cd, with 21% on one Zn, 7% on one F and 26% in all on four S nearby. The Cd's bond to F, of 2.41 Å, lengthens by 0.02 Å, and its 3 bonds to S, of 2.50 Å, lengthen by between 0.08 and 0.22 Å. The Cd moves 0.65 Å relative to those neighbours. Of the atoms that hold it, one Cd and one Zn close from 3.84 to 3.06 Å.", "With the Fermi level at the valence-band top, the formation energy is 1.68 eV at a charge of 0. By these runs that charge is never stable.", "F₂ is taken as no richer than at 1000 K and 1 bar, and all else is at 0 K. With the Fermi level less than 0.69 eV above the valence-band top its energy is below zero, so it would form until it had pushed the Fermi level back.", "Only the nearest neighbours are listed, so longer bonds may be left out. HSE06 often makes so wide a gap too narrow, by a few tenths of an eV or, in the widest, by over 2 eV, so levels may lie further from one edge or both than is given, and one just inside the true gap may be missed. The edges' error also passes into the formation energies of charged states, and of those with a shallow or localised carrier."]}, "run_times": {"this_property": ["Our DFT code, r²SCAN single point (8 atoms, 54 k-points): 9 s on 4 vCPUs (Intel Xeon).", "Our DFT code, HSE06 single point with band energies (8 atoms, 54 k-points, bands at 1 k-point): 18 s on 16 vCPUs (AMD EPYC).", "Our DFT code, r²SCAN single point with band energies (8 atoms, 108 k-points, bands at 4 k-points): 9 s on 4 vCPUs (AMD EPYC).", "Our DFT code, r²SCAN DFPT Γ-point phonons, permittivity and Born charges with their ground state (8 atoms, 5×5×5 k-mesh, further k-points of its own for the field's response): 16 s on 16 vCPUs (AMD EPYC).", "pydefect, finite-size charge corrections, 17 runs: 2 to 4 s each on 4 vCPUs, summing to 42 s.", "Its runs, timed or not, include those on the perfect crystal, and any on an element, but not those behind its hull of competing phases."]}}